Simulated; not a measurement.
{"formula": "CsTlIrF6", "space_group": "P312", "property": "Bader charges", "method": {"name": "r²SCAN, with Bader's analysis of the density", "program": "our DFT code", "known_error": "In our tests on over 100 crystals, our DFT code's and VASP's mean charges of an element differed by 0.01 e in the median, and by about 0.3 e at most, in perchlorates, where our DFT code's match a calculation with all the electrons."}, "notes": ["A Bader charge is not an oxidation state: in a salt it's usually smaller, and in an alloy it also counts how the atoms share the space.", "Our own script averages the atoms' charges, and gives any maximum of the density on a bond between two like atoms of a non-metal or metalloid to those atoms.", "The values leave out spin–orbit coupling.", "The remaining notes are on the crystal's structure and ground state.", "The magnetic orders were compared without spin–orbit coupling, which is strong on Ir, and can change which is lowest.", "r²SCAN can choose the wrong magnetic order, or give one to a crystal that really has none."], "caution": "The crystal's structure or ground state is in some doubt; see the notes after the results.", "structure": {"cell": {"a": 6.497, "c": 5.65}, "sites": [["Cs", "1a", 0, 0, 0], ["Tl", "1d", "1/3", "2/3", 0.5], ["Ir", "1f", "2/3", "1/3", 0.5], ["F", "6l", 0.4201, 0.0871, 0.697]], "relaxed_in": "r²SCAN", "starting_structure": "a calculated one from the Alexandria database"}, "values": {"mean_charges_e": {"Cs": 0.95, "Tl": 0.9, "Ir": 2.15, "F": -0.67}, "mean_basin_volumes_Å3": {"Cs": 38.8, "Tl": 32.1, "Ir": 12.4, "F": 16.9}}, "ground_state": {"method": "r²SCAN", "program": "our DFT code", "energy_above_hull_meV_per_atom": 59, "magnetic_order": "antiferromagnetic", "kind_of_order_is_decided_in_this_method": false}, "notes_on_the_results": {"notes": ["The basins leave out 11% of the cell, where the density is under 0.001 electrons per bohr³.", "The remaining notes are on the crystal's structure and ground state.", "The magnetic order is undecided, since the lowest states are too close to rank with confidence.", "Without a U, the gap in r²SCAN of a compound with moments on an open d shell can be several times too narrow."]}, "run_times": {"this_property": ["Our DFT code, r²SCAN single point with Bader charges (18 atoms, 144 k-points, spin-polarised): 35 s on 16 vCPUs (Intel Xeon)."]}}